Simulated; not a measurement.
{"formula": "HoFeC2", "space_group": "Amm2", "property": "magnetic ground state among collinear orders", "method": {"name": "r²SCAN", "program": "our DFT code", "known_error": "On metals of V to Ni other than oxides and halides in our tests, it told rightly whether a magnet has a net moment or is an antiferromagnet in 82 of 96, made strong magnets' net moments 14% too large on average, and gave moments to 13 of 22 that have no magnetic order. Its competing phases and elements may have used one too. Put on one zero, their energies agreed within 0.13 meV per atom in nine of ten, but about one magnetic run in fifty ended in another state."}, "notes": ["The moments are spins alone, and a site's is that within a sphere whose radius is about 0.4 of its atom's shortest bond.", "Ho is calculated as trivalent, with its 4f electrons held in the core, so their moment and levels are left out. Its PAW file is pslibrary's, regenerated with an added f projector that was set by agreement with VASP.", "r²SCAN puts the magnetic metals Cr, Fe and Co too low in energy beside many of their compounds, so one that has been made can seem unstable, most of all where that element is among its competing phases.", "r²SCAN can give a metal moments that are too large, or that the real one lacks, and can choose the wrong order."], "caution": "Some of these results are doubtful; see the notes after them.", "values": {"magnetic_order_without_4f_moments": "antiferromagnetic", "kind_of_order_is_decided_in_this_method": true, "net_moment_without_4f_moments_μB_per_formula_unit": 0.0, "site_moments_without_4f_moments_μB": {"Fe": [1.65, -1.65]}, "list_of_orders": [{"order": "parallel spins", "energy_meV_per_magnetic_atom": 0}, {"order": "the ground state's order (spins opposed in all of the Fe–Fe pairs at 3.57 Å, all at 3.74 Å and none at 4.53 Å)", "energy_meV_per_magnetic_atom": 3.2}, {"order": "spins opposed in half of the Fe–Fe pairs at 3.57 Å, all at 3.74 Å and none at 4.53 Å", "energy_meV_per_magnetic_atom": 18.9}, {"order": "spins opposed in none of the Fe–Fe pairs at 3.57 Å, half at 3.74 Å and all at 4.53 Å", "energy_meV_per_magnetic_atom": 20}]}, "structure": {"cell": {"a": 3.629, "b": 4.509, "c": 5.913}, "sites": [["Ho", "2a", 0, 0, 0], ["Fe", "2b", 0.5, 0, 0.4083], ["C", "4e", 0.5, 0.1574, 0.7144]], "relaxed_in": "r²SCAN", "starting_structure": "a calculated one from the Materials Project"}, "ground_state": {"method": "r²SCAN", "program": "our DFT code", "energy_above_hull_meV_per_atom": 25}, "notes_on_the_results": {"notes": ["By their coarse meshes of k-points, the list's energies can be several meV off.", "Spins are opposed in all of the Fe–Fe pairs at 3.63 Å and in all at 3.72 Å. The spins form alternating (102) layers, 2.3 Å apart.", "This is the lowest state found from 15 collinear starts. The list's distances and energies, per Fe, are from rougher runs with fewer k-points, on the structure relaxed from parallel spins. With the two compared states relaxed and with the full k-points, this state lies 11.7 meV per Fe below parallel spins. The list leaves out further states, from +20 up.", "This order ends lower than in the list, after a relaxation that strains the crystal by up to 1.6%."]}}